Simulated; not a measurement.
{"formula": "VNiP", "space_group": "Pnma", "property": "dilute substitutional solute", "of": {"solute": "Cu"}, "method": {"name": "r²SCAN supercell, relaxed in a fixed cell and corrected for its strain", "program": "dft", "known_error": "In pure non-magnetic metals, plain r²SCAN missed 22 measured heats of solution by 0.13 eV on average and up to 0.5, 32 changes of volume by 0.6 Å³ and up to 3.8, with transition metals' the worst, and 18 bindings with a vacancy by 0.07 eV and up to 0.2, and all three heats at saturation were 0.3 to 0.7 eV too high; no compound was checked; no magnet was checked in this functional."}, "notes": ["One atom of Cu took the place of one of V or Ni or P in an antiferromagnetic supercell of 96 atoms that repeats every 9.6 Å, and the atoms were relaxed in the fixed cell. Each of three unlike sites was calculated."], "caution": "The crystal's structure or ground state is in some doubt; see the notes after the results.", "values": {"replaces": "V", "heat_of_solution_from_its_element_eV": 0.26, "chemical_potential_of_the_replaced_atom_for_that_heat_from_its_element_eV": -1.41, "heat_of_solution_at_saturation_eV": 0.26, "change_of_volume_Å3_per_solute_atom": 0.3}, "structure": {"cell": {"a": 5.85, "b": 3.515, "c": 6.807}, "sites": [["V", "4c", 0.0273, 0.25, 0.1686], ["Ni", "4c", 0.1437, 0.25, 0.5649], ["P", "4c", 0.2654, 0.25, 0.8748]], "relaxed_in": "r²SCAN", "starting_structure": "a calculated one from the Materials Project"}, "ground_state": {"method": "r²SCAN", "program": "dft", "energy_above_hull_meV_per_atom": 0, "magnetic_order": "antiferromagnetic"}, "notes_on_the_results": {"notes": ["Its heat of solution on V is 0.26 eV, counted from fcc Cu (space group Fm-3m). That is for the growth of the host that favours the solute most, with a chemical potential, counted from the element at 0 K, of −1.41 eV for V, in equilibrium with solid V₂Ni₃P₃ from our own calculations. The heat would be 0.46 eV on Ni and 1.09 eV on P, in the growth that favours each. So those differences needn't be site preferences. The Cu prefers the site of V to that of Ni by 0.20 eV where the host is grown poorest in V or Ni, and the site of Ni to that of P by 0.09 eV where it is poorest in P. None of the compounds of Cu that were calculated would form first in that growth, so the heat at saturation is the same. The higher the heat at saturation, the less dissolves.", "With the Cu on V, relaxing moves the nearest atoms: 5 P by 0.02 Å outwards; 6 Ni by 0.02 Å inwards on average; 2 V by 0.02 Å outwards on average. The Cu ends 0.07 Å off the site, and as nearest neighbours has 5 P at 2.39 to 2.62 Å, 6 Ni at 2.66 to 2.81 Å and 2 V at 2.87 Å. By the cell's stress and the host's bulk modulus, each atom of Cu would swell the crystal by 0.3 Å³, or 3% of a mean atom's volume. The Cu itself has next to no moment. The cell has a net moment of 2.41 μB.", "On Ni the Cu would change the volume by +2.4 Å³, and has 4 P at 2.29 Å, 2 Ni at 2.58 Å and 4 V at 2.69 to 2.71 Å. On P it would change the volume by +1.5 Å³, and has 4 Ni at 2.32 to 2.37 Å and 5 V at 2.48 to 2.56 Å.", "No site between the atoms was calculated. Each cell was relaxed again after the Cu had been pushed 0.3 Å off its place, so that no symmetry could hold it. That gained no more than 0.02 eV. A lower form may still have been missed. Zero-point motion and the entropy of vibrations are left out.", "The remaining notes are on the crystal's structure and ground state.", "Only some starts reach its moments, and DFT often gives such a metal moments that the real one lacks, so this one's may not be real."]}, "run_times": {"this_property": ["Choice of a supercell: 2 s on 16 vCPUs (AMD EPYC).", "r²SCAN single point (24 atoms, 576 k-points, spin-polarised): 30 s on 16 vCPUs (AMD EPYC 9R45).", "r²SCAN single point, 8 runs (spin-polarised): from 72 s (24 atoms, 576 k-points) to 4.5 min (96 atoms, 16 k-points) on 16 vCPUs, summing to 23 min.", "r²SCAN single point, 3 runs (96 atoms, 144 k-points, spin-polarised): 18 to 22 min each on 32 vCPUs (Intel Xeon), summing to 60 min.", "r²SCAN relaxation in a fixed cell, 9 runs (96 atoms, 16 k-points, spin-polarised): from 2.8 min (4 steps) to 10 min (5 steps) on 16 vCPUs (Intel Xeon), summing to 58 min.", "Together these used 54 vCPU-hours.", "Its runs, timed or not, include those on the perfect crystal, but not any shared ones behind its elements' energies and its competing phases."]}}